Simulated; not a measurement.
{"formula": "Ti2Pd8As", "space_group": "Immm", "property": "orbital make-up of the electronic states", "method": {"name": "r²SCAN, with Löwdin's projections of the states", "program": "our DFT code", "known_error": "In our tests on 61 crystals, our DFT code and VASP agreed within 0.05 eV on a centre and 1 point on a share nine times in ten, but another choice of orbitals often changes a share by 10 to 60% of itself, and typically moves a centre by 0.1 eV, or by 0.3 for an early metal's d and 0.7 for a metal's p."}, "notes": ["Our DFT code projects the states on free atoms' orbitals, made orthogonal by Löwdin's method, and our own script averages over energy, so counts and shares are approximate.", "A shell's centre is the mean energy of the middle 80% of its filled states, over all its element's atoms, and its marks are the means around their 10% and 90% points. Its count includes its share of the bonds, so a formally empty shell has one too.", "Energies are from the Fermi level, and states are counted down to −12 eV, or −17 for Ti 3d, As 4s and As 4p. A shell may have gaps between its marks, so its centre is a mean and needn't be a level. Weight in a distant band can pull a mark far out, and the centre too.", "Densities of states are of both spins, and are converged to about 5%, except beside narrow peaks and in dips. Those at the Fermi level are averaged over about 0.1 eV, so beside a steep edge they take in its tail.", "The rest of the states lies in shells that aren't named, such as most elements' outer s, or in no orbital, as between the atoms. Most metals' empty p shells aren't projected on, so their neighbours' counts and shares take in part of that weight."], "structure": {"cell": {"a": 4.479, "b": 5.612, "c": 13.472}, "sites": [["Ti", "4i", 0, 0, 0.1906], ["Pd", "4g", 0, 0.246, 0], ["Pd", "4j", 0.5, 0, 0.3111], ["Pd", "8l", 0, 0.2617, 0.3623], ["As", "2c", 0.5, 0.5, 0]], "relaxed_in": "r²SCAN", "starting_structure": "a calculated one from the Alexandria database"}, "values": {"filled_shells": {"Ti 3d": {"electrons_per_atom": 2.6, "centre_eV": -2.6, "lower_mark_eV": -5.1, "upper_mark_eV": -0.4}, "Pd 4d": {"electrons_per_atom": 9.2, "centre_eV": -3.45, "lower_mark_eV": -5.3, "upper_mark_eV": -1.6}, "As 4s": {"electrons_per_atom": 1.5, "centre_eV": -12.62, "lower_mark_eV": -13.2, "upper_mark_eV": -5.3}, "As 4p": {"electrons_per_atom": 3.5, "centre_eV": -5.13, "lower_mark_eV": -6.9, "upper_mark_eV": -1.1}}, "states_at_the_fermi_level_per_eV_per_atom": 0.34, "mean_states_per_eV_per_atom_in_ranges_from_the_fermi_level": {"−1.5 to 0 eV": 0.6, "−0.3 to 0 eV": 0.34, "0 to 0.3 eV": 0.43, "0 to 1.5 eV": 0.99}, "shares_at_the_fermi_level_percent": {"Ti 3d": 35, "Pd 4d": 31, "As 4p": 4, "As 4s": 1, "the rest": 29}, "states_at_the_fermi_level_per_eV_per_atom_of_its_element": {"Ti 3d": 0.66, "Pd 4d": 0.14, "As 4s": 0.025, "As 4p": 0.16}}, "ground_state": {"method": "r²SCAN", "program": "our DFT code", "energy_above_hull_meV_per_atom": 61, "magnetic_order": "none"}, "notes_on_the_results": {"notes": ["Within 1.5 eV of the Fermi level the density of states, per eV and atom and averaged over about 0.1 eV, is highest (1.52) at +1.30 eV. Within 1.5 eV of the Fermi level it is lowest (0.30) at −0.35 eV."]}, "run_times": {"this_property": ["Our DFT code, r²SCAN single point with density of states (11 atoms, 8×8×8 k-mesh, 16×16×16 k-mesh for the density of states): 76 s on 16 vCPUs (Intel Xeon)."]}}